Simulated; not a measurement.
{"formula": "RbSnI2Br", "space_group": "P2_1/m", "property": "spin–orbit splittings at the band edges", "method": {"name": "r²SCAN with spin–orbit coupling", "program": "dft", "known_error": "In our tests on 11 semiconductors with no atom heavier than tellurium, r²SCAN's split-off energies were typically 5% under the measured ones (in Carrier and Wei, arXiv:cond-mat/0403409), while its gaps are usually too narrow, and its spin splittings have had only one test against measurement (Sakano et al., arXiv:1205.3005)."}, "notes": ["The bands, and so the gap, were made self-consistent with spin–orbit coupling, with no atom moved.", "The crystal has an inversion, which with time reversal keeps every level twofold, so no band's spins are split.", "Coordinates of k are in the reciprocal axes of the conventional cell.", "The remaining notes are on the crystal's structure and ground state.", "The gap of a halide in r²SCAN+rVV10 is typically 25 to 35% too narrow, by our tests."], "caution": "The crystal's structure or ground state is in some doubt; see the notes after the results.", "structure": {"cell": {"a": 6.182, "b": 8.569, "c": 8.426, "beta": 107.37}, "sites": [["Rb", "2e", 0.1837, 0.25, 0.3251], ["Sn", "2e", 0.4669, 0.25, 0.9456], ["I", "4f", 0.3239, 0.5057, 0.6975], ["Br", "2e", 0.8816, 0.25, 0.9119]], "relaxed_in": "r²SCAN+rVV10", "starting_structure": "a calculated one, made by putting other elements into a structure from the Materials Project or the Crystallography Open Database and relaxing it with the learned potential PET-OMat"}, "values": {"r²SCAN_gap_without_the_coupling_eV": 2.75, "r²SCAN_gap_with_the_coupling_eV": 2.67, "valence_top_at": "near k = (0.5, 0.25, 0)", "conduction_bottom_at": "zone-boundary point k = (0.5, 0, 0)", "valence_spin_splitting_meV": 0, "valence_spin_splitting_coefficient_α_eV_Å": 0, "conduction_spin_splitting_meV": 0, "conduction_spin_splitting_coefficient_α_eV_Å": 0}, "ground_state": {"method": "r²SCAN+rVV10", "program": "dft", "energy_above_hull_meV_per_atom": 47, "magnetic_order": "none"}, "notes_on_the_results": {"notes": ["Without the coupling, neither edge is a threefold level that lies clear of the other bands, so no split-off energy is given.", "The remaining notes are on the crystal's structure and ground state.", "The crystal's relaxation moved far from the starting structure."]}, "run_times": {"this_property": ["r²SCAN single point, 2 runs (10 atoms): 15 s (24 k-points) and 36 s (108 k-points) on 4 vCPUs (Intel Xeon).", "r²SCAN single point with band energies, 2 runs (10 atoms, 24 k-points): 6 s (bands at 71 k-points) and 13 s (bands at 52 k-points) on 16 vCPUs.", "r²SCAN+SOC single point with band energies (10 atoms, 24 k-points, with a search for the band edges over many further k-points): 9 s on 16 vCPUs (AMD EPYC).", "Together these used 11 vCPU-minutes."]}}